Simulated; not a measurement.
{"material": "amorphous In₂O₃", "defect": "Al in place of In", "method": "These results are calculated by density functional theory, in the hybrid HSE06 unless a key names another functional. The film is modelled by 6 periodic cells, with no surface, which were chosen from 8 for a low energy and a wide gap. First the learned potential PET-MAD-S 1.6 quenched them from the melt at about 60 K/ps, with springs to keep hot anions from pairing. r²SCAN then aged each by keeping whichever of over 100 local disturbances lowered it, and r²SCAN+rVV10 relaxed it to zero stress. Plain r²SCAN then relaxed its atoms once more. Each site is a random In atom of a cell. The film only relaxes about the defect, and isn't melted or annealed with it, so an impurity that was there during growth may be bonded otherwise. Our plane-wave PAW DFT code relaxed each charge at fixed volume and spin, first in r²SCAN (500 eV) from distorted starts and from the neighbouring charges' structures, and then in HSE06 (450 eV) from the best of those, at the k-point (¼, ¼, ¼), with Γ too for the band edges. Spin–orbit coupling and zero-point motion are left out. Charged cells have Kumagai and Oba's correction, and vertical levels that of Gake et al., both in our own code, with the film's dielectric constants from perturbation theory in r²SCAN, at Γ in one to three of its cells.", "known_error": "In our tests, mostly on vacancies, H and main-group guests in oxides and nitrides, a site's thermodynamic level in HSE06 moved by 0.05 eV in VASP at the same structures (root mean square), by 0.2 in a cell four times as large, and by 0.2 with 60% more starts, which moved a mean of six sites by 0.1. Most hardly moved, and a few by 1 eV or more. Those starts moved HSE06's vertical levels by 0.4 eV, and formation energies in both HSE06 and r²SCAN by 0.2, apart from two sites in Si₃N₄. Where we compared them, HSE06's gaps of such cells lay from about 1.5 eV under measured ones (SiO₂ and AlN) to about 1 over (Nb₂O₅), so whether a level near an edge is in a real film's gap isn't settled.", "check_against_measurements": "In HSE06, eleven vertical levels in amorphous oxides were 0.9 eV from measured absorption, photoemission and detrapping energies (root mean square), which misses our bar of 0.6, though an absorption also has the attraction that these leave out. The error in a change was 1.2 eV, against 2.1 for predicting none. HSE06's thermodynamic levels in two silicate glasses failed against redox potentials in melts: under 80% of pairs were in order, and changes were worse than predicting none. A melt compensates each charge and these cells don't, and the errors follow the defect's charge, by about 1 eV for each unit.", "definitions": "A level is the Fermi level at which two relaxed charges are equal in energy, whatever barrier lies between them. A vertical level keeps the atoms of its first charge, and has no attraction between electron and hole. Each method's edges are its own highest filled and lowest empty levels of the same cell with nothing added. They can be tail states, and they and the film's own traps can lie on the miscoordinated atoms that a fast quench leaves. U is the level at which a charge gains an electron less that at which it loses one. It is given only at sites where every carrier is on or beside the defect, and the spin on the Al changes in both steps with no bond between anions made or broken, so its mean needn't be the difference of the mean levels. A carrier counts as spread if under about half of it lies in a sphere of 15 atoms' volume. So small a cell can't hold a shallow, hydrogen-like state. A state with no unpaired electron is spin-restricted. Each method has its own state of each charge, which is the lowest that it found, except that one with a spread carrier has to be 0.7 eV lower to count, and one with a carrier trapped elsewhere 0.5 eV. Charges that weren't tried can be lower, as the film itself can trap further carriers. A bond is any contact within 0.45 Å of the covalent radii's sum that no third atom bridges at over 80°. Formation energies have the Fermi level at the method's own valence edge, and exchange atoms with fcc Al and tetragonal In. They leave out what the glass itself gained, where undoing the defect shows a gain. If the Al held all the change, its formal valence would be the charge plus 3. An atom's spin or share is that in its Voronoi cell.", "charges_tried": ["+1", "0", "−1"], "site": "3 of 6", "place_angstrom": [8.56, 1.21, 9.35], "bonds_of_the_In_that_was_there_in_r2scan": "O at 2.06, O at 2.06, O at 2.15, O at 2.16, O at 2.19 Å", "the_host_cells_atoms_by_number_of_bonds_in_r2scan": {"In": {"5": 12, "6": 27, "7": 3}, "O": {"3": 9, "4": 54}}, "structure_before_relaxing_made_from_the_r2scan_host": {"lattice_angstrom": [[11.157, -0.24, 0.018], [-0.244, 11.034, -0.193], [0.017, -0.194, 11.084]], "positions_angstrom": {"In1": [0.47, 8.95, 3.51], "In2": [3.55, 8.64, 10.26], "In3": [1.09, 5.48, 7.4], "In4": [9.21, 4.5, 9.95], "In5": [7.95, 6.46, 6.85], "In6": [1.01, 10.67, 9.83], "In7": [0.74, 6.39, 1.38], "In8": [0.86, 4.03, 4.41], "In9": [11.67, 1.39, 7.48], "In10": [6.11, 6.5, 10.21], "In11": [6.25, 3.25, 8.93], "In12": [3.61, 3.58, 2.26], "In13": [5.99, 6.28, 3.59], "In14": [4.14, 3.35, 5.49], "In15": [9.55, 10.64, 0.84], "In16": [5.46, 0.88, 3.47], "In17": [9.49, 3.65, 6.98], "In18": [9.84, 6.18, 4.03], "In19": [6.58, 3.97, 1.04], "In20": [2.51, 0.36, 5.22], "In21": [7.52, 0.49, 6.23], "In22": [6.46, 9.7, 0.56], "In23": [8.75, 7.3, 1.02], "In24": [5.17, 8.95, 5.55], "In25": [7.95, 8.87, 3.91], "In26": [1.12, 2.9, 10.88], "In27": [4.37, 0.89, 0.36], "In28": [7.74, 9.24, 8.67], "In29": [1.61, 0.7, 2.09], "In30": [5.0, 0.0, 8.32], "In31": [10.63, 7.41, 9.22], "In32": [3.22, 5.49, 10.63], "In33": [4.6, 6.03, 7.37], "In34": [2.7, 6.57, 4.72], "In35": [7.37, 3.56, 4.64], "In36": [2.17, 9.01, 7.15], "In37": [3.51, 8.71, 2.14], "In38": [9.76, 3.06, 2.04], "In39": [10.11, 0.87, 4.12], "In40": [3.2, 2.87, 8.47], "In41": [10.21, 9.56, 6.38], "O42": [4.48, 7.74, 3.77], "O43": [10.48, 7.41, 2.28], "O44": [2.34, 7.29, 11.41], "O45": [11.59, 2.15, 3.17], "O46": [0.45, 10.48, 7.79], "O47": [2.77, 2.06, 6.6], "O48": [2.87, 4.49, 3.97], "O49": [7.67, 5.64, 0.16], "O50": [9.03, -0.25, 7.83], "O51": [0.63, 6.06, 5.23], "O52": [3.76, 10.48, 6.22], "O53": [8.0, 10.67, 10.46], "O54": [8.98, 1.17, 2.35], "O55": [1.64, 1.67, 9.26], "O56": [5.71, 4.85, 5.12], "O57": [0.26, 1.12, 0.41], "O58": [8.79, 10.46, 4.99], "O59": [6.82, 1.4, 8.03], "O60": [1.27, 7.44, 8.21], "O61": [9.19, 7.98, 7.71], "O62": [7.86, 4.43, 8.14], "O63": [9.8, 8.12, 4.79], "O64": [3.57, 1.82, 3.9], "O65": [5.04, 8.04, 0.63], "O66": [2.92, 9.96, 8.8], "O67": [5.2, 10.19, 10.09], "O68": [8.83, 2.22, 5.49], "O69": [5.4, 2.26, 1.7], "O70": [1.91, 7.46, 2.98], "O71": [3.68, 7.68, 6.34], "O72": [5.12, 5.07, 2.12], "O73": [2.73, 2.16, 1.0], "O74": [2.94, 5.16, 6.44], "O75": [2.05, 4.72, 1.01], "O76": [7.92, 3.87, 2.69], "O77": [4.59, 1.72, 9.54], "O78": [6.85, 7.59, 5.31], "O79": [4.83, 3.87, 7.57], "O80": [2.47, 10.46, 0.33], "O81": [7.9, 6.83, 2.96], "O82": [4.1, 6.83, 9.28], "O83": [-0.35, 10.62, 2.59], "O84": [10.3, 5.34, 8.24], "O85": [6.23, 9.78, 7.26], "O86": [6.24, 10.34, 4.36], "O87": [10.07, 2.36, 8.57], "O88": [10.81, 4.73, 2.88], "O89": [7.68, 2.82, 10.48], "O90": [2.0, 4.4, 9.26], "O91": [10.4, 3.61, 0.18], "O92": [8.73, 5.08, 5.48], "O93": [10.6, 9.11, 10.46], "O94": [0.36, 3.59, 6.43], "O95": [6.38, 6.82, 8.09], "O96": [7.57, 8.02, 10.38], "O97": [6.04, 2.02, 5.14], "O98": [8.12, 9.28, 1.8], "O99": [5.14, -0.52, 1.96], "O100": [1.11, 9.32, 5.44], "O101": [5.18, 4.52, 10.42], "O102": [0.42, 0.77, 5.58], "O103": [10.32, 6.18, 10.9], "O104": [2.32, 10.29, 3.16], "Al105": [8.56, 1.21, 9.35]}}, "gap_in_hse06_ev": 2.2, "gap_in_r2scan_ev": 1.2, "levels": [{"charges": "+1/0", "above_valence_edge_in_hse06_ev": 0.71, "below_conduction_edge_in_hse06_ev": 1.49, "above_valence_edge_in_r2scan_ev": 0.05, "notes_on_hse06": ["Here the spin changes on the atoms beside the Al, and hardly on the Al itself."]}, {"charges": "0/−1", "above_valence_edge_in_hse06_ev": null, "below_conduction_edge_in_hse06_ev": null, "notes_on_hse06": ["Here there is no value, as a carrier is spread over the cell at charge −1."]}], "vertical_levels": [{"from_charge": "+1", "to_charge": "0", "above_valence_edge_in_hse06_ev": 2.22, "below_conduction_edge_in_hse06_ev": -0.02, "notes_on_hse06": ["Here it lies within the conduction band."]}], "states_in_hse06": [{"charge": "+1", "unpaired_electrons": 1, "carriers": "on or beside the defect", "lowest_of_the_charges_tried_at_fermi_levels": "below 0.71 eV", "formation_energy_in_r2scan_ev": -3.64, "correction_included_in_hse06_ev": -0.01, "bonds_of_the_added_Al": "O at 1.76, O at 1.78, O at 1.81, O at 1.82 Å", "atoms_with_most_spin": [{"atom": "O50", "spin": 0.71, "from_the_added_atom_angstrom": 2.7, "bonds": "In at 2.27, In at 2.31, In at 2.38, In at 2.44 Å"}, {"atom": "O58", "spin": 0.23, "from_the_added_atom_angstrom": 4.6, "bonds": "In at 2.11, In at 2.15, In at 2.16, In at 2.31 Å"}], "unpaired_electrons_tried_in_either_method": [1], "starts": {"HSE06": 4, "r²SCAN": 13}, "largest_force_ev_per_angstrom": 0.024, "relaxed_positions_of_atoms_that_moved_over_0.15_angstrom": {"In2": [3.35, 8.52, 10.39], "In9": [11.33, 1.16, 7.51], "In14": [4.17, 3.51, 5.43], "In16": [5.57, 0.98, 3.44], "In20": [2.64, 0.53, 5.22], "In22": [6.32, 9.59, 0.63], "In28": [7.9, 9.38, 8.68], "In34": [2.52, 6.74, 4.79], "In37": [3.57, 8.89, 2.34], "In40": [3.11, 2.75, 8.34], "In41": [10.38, 9.27, 6.31], "O44": [1.99, 7.07, 11.06], "O46": [0.48, 10.27, 7.79], "O47": [2.83, 2.21, 6.41], "O50": [9.31, -0.21, 7.5], "O51": [0.53, 5.94, 5.25], "O53": [8.27, 10.95, 10.07], "O55": [1.51, 1.59, 9.14], "O59": [7.05, 1.43, 8.16], "O64": [3.7, 1.92, 3.85], "O65": [4.81, 8.07, 0.73], "O67": [5.27, 10.3, 10.19], "O85": [6.35, 9.89, 7.3], "O87": [9.78, 2.16, 8.61], "O94": [0.3, 3.43, 6.51], "O96": [7.46, 8.13, 10.38], "O100": [1.18, 8.76, 5.4], "O102": [0.52, 0.5, 5.61], "Al105": [8.36, 1.45, 9.42]}}, {"charge": "0", "unpaired_electrons": 0, "lowest_of_the_charges_tried_at_fermi_levels": "above 0.71 eV", "formation_energy_in_r2scan_ev": -3.59, "bonds_of_the_added_Al": "O at 1.81, O at 1.82, O at 1.84, O at 1.93, O at 2.08 Å", "unpaired_electrons_tried_in_either_method": [0], "starts": {"HSE06": 2, "r²SCAN": 7}, "largest_force_ev_per_angstrom": 0.036, "relaxed_positions_of_atoms_that_moved_over_0.15_angstrom": {"In8": [0.88, 3.96, 4.56], "In9": [11.16, 1.22, 7.64], "In28": [7.91, 9.48, 8.69], "In40": [3.06, 2.8, 8.33], "O46": [0.4, 10.31, 7.84], "O47": [2.88, 2.09, 6.43], "O50": [9.18, 0.05, 7.87], "O53": [8.08, 10.99, 10.26], "O55": [1.45, 1.66, 9.15], "O59": [6.95, 1.44, 8.14], "O85": [6.34, 9.89, 7.25], "O87": [9.73, 2.42, 8.73], "O94": [0.29, 3.51, 6.58], "Al105": [8.38, 1.35, 9.29]}}, {"charge": "−1", "unpaired_electrons": 1, "carriers": "some spread over the cell", "bonds_of_the_added_Al": "O at 1.82, O at 1.83, O at 1.85, O at 1.93, O at 2.04 Å", "atoms_with_most_spin": [{"atom": "In37", "spin": 0.02, "from_the_added_atom_angstrom": 7.3, "bonds": "O at 2.10, O at 2.21, O at 2.25, O at 2.31, O at 2.32, O at 2.39 Å"}], "unpaired_electrons_tried_in_either_method": [1], "starts": {"HSE06": 2, "r²SCAN": 10}, "largest_force_ev_per_angstrom": 0.012, "relaxed_positions_of_atoms_that_moved_over_0.15_angstrom": {"In8": [0.88, 3.96, 4.55], "In9": [11.16, 1.22, 7.64], "In28": [7.9, 9.48, 8.69], "In40": [3.06, 2.8, 8.32], "O46": [0.39, 10.31, 7.84], "O47": [2.88, 2.1, 6.42], "O50": [9.17, 0.07, 7.9], "O53": [8.06, 10.99, 10.27], "O55": [1.45, 1.66, 9.15], "O59": [6.94, 1.45, 8.13], "O85": [6.34, 9.89, 7.25], "O87": [9.73, 2.44, 8.73], "O94": [0.29, 3.5, 6.58], "Al105": [8.38, 1.35, 9.29]}}]}